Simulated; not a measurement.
{"formula": "RbCeTeCl2", "space_group": "Cmcm", "property": "relaxed structure and formation energy", "method": {"name": "r²SCAN+rVV10", "program": "dft"}, "notes": ["A learned potential took the relaxation's first steps, and DFT finished it. No distortion of lower symmetry was looked for, except any that an order of spins or orbitals brings, so the crystal may be unstable against one.", "The values with spin–orbit coupling rest on a further run, with no atom moved and the spins started along c. All the others leave it out.", "The hull is built from a list of measured and predicted phases of these elements, in the same method. Most of those were relaxed by a learned potential and then loosely by DFT, which in a few left the potential's cell as it was.", "The formation energy is relative to bcc Rb, fcc Ce, trigonal Te and Cl₂ molecules.", "Our list of phases has no other structure of this formula, so none was compared.", "r²SCAN leaves the 4f electron of trivalent Ce at the Fermi level, which can make an insulator a metal. A partly filled 4f shell has several states in r²SCAN, and a calculation can end in one that is up to 0.1 eV per atom above the lowest.", "Beside the open 4f shell of trivalent Ce, Eu or Yb, the gap in r²SCAN+rVV10 usually opens at the 4f levels, and was 4 to 8 times too narrow in our tests on five oxides.", "r²SCAN+rVV10 can choose the wrong magnetic order, or give one to a crystal that really has none.", "The moment on Ce is the spin alone, without the orbital moment, which opposes the spin and is usually larger."], "structure": {"cell": {"a": 4.566, "b": 17.114, "c": 9.086}, "sites": [["Rb", "4c", 0, 0.2777, 0.25], ["Ce", "4a", 0, 0, 0], ["Te", "4c", 0, 0.5124, 0.25], ["Cl", "8f", 0, 0.1578, 0.5264]], "relaxed_in": "r²SCAN+rVV10", "before_relaxation": {"source": "a calculated one from the Alexandria database", "space_group": "Cmcm", "cell": {"a": 4.592, "b": 17.862, "c": 8.966}, "sites": [["Rb", "4c", 0, 0.2848, 0.25], ["Ce", "4a", 0, 0, 0], ["Te", "4c", 0, 0.5048, 0.25], ["Cl", "8f", 0, 0.1524, 0.5127]]}}, "values": {"formation_energy_eV_per_atom": -2.198, "energy_above_hull_meV_per_atom": 67, "cohesive_energy_eV_per_atom": 4.26, "band_gap_eV": 0.49, "gap_is_direct": false, "least_direct_gap_eV": 0.52, "density_g_per_cm3": 3.97, "volume_Å3_per_atom": 35.5, "magnetic_order": "antiferromagnetic", "kind_of_order_is_decided_in_this_method": true, "net_moment_μB_per_formula_unit": 0.0, "formation_energy_with_spin_orbit_eV_per_atom": -2.194, "band_gap_with_spin_orbit_eV": 0.44, "dimensions_of_bonding": 3, "is_polar": false, "nearest_neighbours_Å": {"Ce–Cl": 2.71, "Ce–Te": 3.23, "Rb–Cl": 3.24}, "neighbours": {"Rb": "6 Cl (2 at 3.24 and 4 at 3.25 Å) and 1 Te at 4.02 Å", "Ce": "2 Cl at 2.71 Å (180° apart) and 4 Te at 3.23 Å [CeCl₂Te₄ octahedron]", "Te": "4 Ce at 3.23 Å and 1 Rb at 4.02 Å", "Cl": "1 Ce at 2.71 Å and 3 Rb (1 at 3.24 and 2 at 3.25 Å)"}, "lowest_mixture_of_other_formulas": [{"formula": "Rb2CeCl5", "space_group": "Pnma", "share_of_atoms": 0.64, "formation_energy_eV_per_atom": -2.579, "structure_is_from": "the Materials Project"}, {"formula": "Ce2Te3", "space_group": "Pnma", "share_of_atoms": 0.2, "formation_energy_eV_per_atom": -1.74, "structure_is_from": "the Materials Project"}, {"formula": "RbCeTe2", "space_group": "R-3m", "share_of_atoms": 0.16, "formation_energy_eV_per_atom": -1.664, "structure_is_from": "the Materials Project"}], "energy_above_that_mixture_meV_per_atom": 67}, "notes_on_the_results": {"notes": ["Through its 4 Te and 2 Cl, Ce shares edges with 4 Ce, and corners with 4 Ce (Ce–Te–Ce 172°). That count leaves out Rb.", "The band gap is indirect, from the zone-boundary point k = (0.5, 0.5, 0.5) to the zone-boundary point k = (0, 1, 0). The least direct gap lies at the zone-boundary point k = (0, 1, 0). Here k is in the reciprocal axes of the conventional cell."], "on_the_method": {"known_error": "On compounds with a large volume per atom in our tests, it missed measured formation enthalpies by 0.06 eV per atom and volumes by 1.7% on average. Its competing phases and elements may have used any of our builds. Put on one zero, their energies agreed within 0.13 meV per atom in nine of ten, but about one magnetic run in fifty ended in another state."}}, "run_times": {"relaxation_and_ground_state": ["The learned potential PET-MAD, first guess at the structure, which DFT may not use (10 atoms): 19 s on 4 vCPUs (Intel Xeon).", "r²SCAN+rVV10 single point, 4 runs (10 atoms, spin-polarised): from 93 s (80 k-points, light settings) to 3.2 min (60 k-points, light settings) on 4 vCPUs (Intel Xeon), summing to 8.8 min.", "r²SCAN+rVV10 single point, 9 runs (spin-polarised): from 21 s (20 atoms, 40 k-points, light settings) to 1.7 min (10 atoms, 128 k-points) on 16 vCPUs, summing to 7.8 min.", "r²SCAN+rVV10 relaxation, 3 runs (10 atoms, spin-polarised): from 1.7 min (108 k-points, 2 steps) to 7.0 min (60 k-points, 11 steps) on 16 vCPUs (Intel Xeon), summing to 11 min.", "r²SCAN+rVV10 single point (10 atoms, 60 k-points, light settings): 14 s on 4 vCPUs (Intel Xeon).", "r²SCAN+rVV10 single point with band energies, 3 runs (10 atoms, spin-polarised): from 41 s (108 k-points, bands at 132 k-points) to 2.0 min (108 k-points, bands at 42 k-points) on 16 vCPUs, summing to 3.9 min.", "r²SCAN+rVV10+SOC single point with band energies (10 atoms, 40 k-points, bands at 13 k-points): 3.0 min on 16 vCPUs (Intel Xeon).", "Together these used 7.4 vCPU-hours."]}}